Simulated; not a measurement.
{"formula": "V2Pd8Cu", "space_group": "Immm", "property": "electric field gradients and quadrupole couplings", "method": {"name": "r²SCAN", "program": "our DFT code", "known_error": "In our tests on 74 crystals, none a known magnet or with a U, 83 quadrupole couplings lay typically 10% from the measured ones, but small ones can be far off, and in four salts with nearly degenerate d orbitals Fe's Mössbauer splittings were mostly 1.6 to 3 times too large."}, "notes": ["The gradients are for atoms at rest. Vzz is the tensor's principal value of largest size. A coupling is the size of eQVzz/h, for the isotope's tabulated quadrupole moment Q (Stone, IAEA, INDC(NDS)-0833, 2021). A site's number counts its element's sites in the structure's order.", "The gradients are those of the magnetic state, whose order, uneven filling of the orbitals or slight distortion can give a site a gradient or an asymmetry that the structure's symmetry forbids. Where it makes a site's atoms differ, the largest is given. An NQR line leaves out the hyperfine field of that order, which would split it.", "The remaining notes are on the crystal's structure and ground state.", "A non-collinear magnetic order, of which none was calculated, may be lower.", "r²SCAN can give a metal moments that are too large, or that the real one lacks, and can choose the wrong order."], "caution": "Some of these results are doubtful; see the notes after them.", "structure": {"cell": {"a": 4.108, "b": 7.18, "c": 11}, "sites": [["V", "4i", 0, 0, 0.1999], ["Pd", "4g", 0, 0.1857, 0], ["Pd", "4j", 0.5, 0, 0.3571], ["Pd", "8l", 0, 0.2803, 0.3415], ["Cu", "2c", 0.5, 0.5, 0]], "relaxed_in": "r²SCAN", "starting_structure": "a calculated one from the Alexandria database"}, "values": {"sites": {"V": {"Vzz_1e21_V_per_m2": 0.94, "asymmetry": 0.34, "isotope": "51V", "quadrupole_coupling_size_MHz": 1.18, "highest_NQR_line_MHz": 0.25}, "Pd1": {"Vzz_1e21_V_per_m2": 6.6, "asymmetry": 0.21, "isotope": "105Pd", "quadrupole_coupling_size_MHz": 105, "highest_NQR_line_MHz": 31.4}, "Pd2": {"Vzz_1e21_V_per_m2": -5.71, "asymmetry": 0.66, "isotope": "105Pd", "quadrupole_coupling_size_MHz": 91.0, "highest_NQR_line_MHz": 25.5}, "Pd3": {"Vzz_1e21_V_per_m2": 7.52, "asymmetry": 0.47, "isotope": "105Pd", "quadrupole_coupling_size_MHz": 120, "highest_NQR_line_MHz": 34.6}, "Cu": {"Vzz_1e21_V_per_m2": 1.47, "asymmetry": 0.77, "Vzz_axis": "along c", "isotope": "63Cu", "quadrupole_coupling_size_MHz": 7.8, "highest_NQR_line_MHz": 4.27}}}, "ground_state": {"method": "r²SCAN", "program": "our DFT code", "energy_above_hull_meV_per_atom": 77, "magnetic_order": "antiferromagnetic"}, "notes_on_the_results": {"notes": ["By Löwdin's projections, Cu's d orbitals hold 9.77 electrons, and dxy + dx²−y² − (dxz + dyz)/2 − dz² is +0.04, with z along the axis of Vzz. These counts move charge from anions to cations, so they compare only between sites with like neighbours, and to about 0.03 electron. A positive imbalance makes Vzz more positive, but uneven p orbitals, which aren't counted, often outweigh it.", "The gradient at Pd1, Pd2 and Pd3 is what is left of large parts that cancel. In our repeats of gradients over 0.3 × 10²¹ V/m² that passed our other checks, our DFT code's and VASP's sizes differed by over a quarter at 3 of 36 sites of Pd and 12 of 55 of Pt.", "At V, Pd1, Pd2 and Pd3, a coarser mesh of k-points may change the gradient by up to a quarter, or by 0.04 × 10²¹ V/m² where it is small."]}, "run_times": {"this_property": ["Our DFT code, r²SCAN single point with electric field gradients, 2 runs (22 atoms, spin-polarised): 2.7 min (294 k-points) and 4.3 min (576 k-points) on 16 vCPUs (Intel Xeon).", "Our DFT code, r²SCAN single point (22 atoms, 288 k-points, spin-polarised): 2.7 min on 16 vCPUs (Intel Xeon).", "Together these used 2.6 vCPU-hours."]}}